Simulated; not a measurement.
{"formula": "TiPd12Bi3", "space_group": "P4/mmm", "property": "optical response and colour of a metal", "method": {"name": "r²SCAN", "program": "dft", "known_error": "In our tests on 21 metals, its reflectance near 633 nm missed the measured one by 4 percentage points in the median, but by 19 to 28 in copper, TiN and AuAl₂, and in an earlier test by 38 in VN."}, "notes": ["The spectrum is that of independent particles, without local fields or spin–orbit coupling. The free electrons' damping isn't calculated, but taken as 0.1 eV. The transitions between bands are smeared by 0.1 eV, and their lifetimes, which would smooth peaks and dips, are left out.", "A reflectance is a flat surface's at normal incidence, and the colour is that of its mirror reflection in daylight. They and ε are means over polarisations. The film is free-standing and has that mean ε, and the sunlight is AM1.5G. The sphere is far smaller than the wavelength, and a value for a range is a mean over photon energy.", "The lowest plasmon is taken as the first energy at which ε₁ rises through zero with an ε₂ under 2, or under 5 if that zero is sharp."], "values": {"unscreened_plasma_energy_of_free_electrons_eV": 3.16, "least_unscreened_plasma_energy_over_polarisations_eV": 2.57, "polarisation_of_plasmon_and_onset": "across c", "lowest_plasmon_eV": null, "interband_onset_eV": null, "reflectance_percent": {"450 nm": 62, "550 nm": 65, "633 nm": 63, "650 nm": 62}, "permittivity_at_633_nm": {"ε1": -0.3, "ε2": 36}, "interband_ε2": {"0.5 eV": 56, "0.75 eV": 43, "1 eV": 41, "1.25 eV": 36, "1.5 eV": 34, "2 eV": 35, "3 eV": 16, "5 eV": 7.2}, "plasmonic_quality_−ε1/ε2_at_633_nm": 0.01, "colour_CIELAB": {"L*": 84, "a*": -1, "b*": 2, "C*": 2}, "sunlight_absorbed_by_an_opaque_piece_percent": 38, "daylight_through_a_10_nm_film_percent": 14, "width_of_hyperbolic_range_eV": 0.0, "absorption_of_a_small_sphere_in_water_um2_per_um3": {"400 to 700 nm": 12, "700 to 1350 nm": 3.8}, "mean_interband_ε2_from_800_to_2500_nm": 41}, "structure": {"cell": {"a": 4.043, "c": 16.277}, "sites": [["Ti", "1a", 0, 0, 0], ["Pd", "1c", 0.5, 0.5, 0], ["Pd", "1d", 0.5, 0.5, 0.5], ["Pd", "2h", 0.5, 0.5, 0.2424], ["Pd", "4i", 0, 0.5, 0.1121], ["Pd", "4i", 0, 0.5, 0.3714], ["Bi", "1b", 0, 0, 0.5], ["Bi", "2g", 0, 0, 0.2439]], "relaxed_in": "r²SCAN", "starting_structure": "a calculated one from the Alexandria database"}, "ground_state": {"method": "r²SCAN", "program": "dft", "energy_above_hull_meV_per_atom": 30, "magnetic_order": "none"}, "notes_on_the_results": {"notes": ["The free electrons' plasma energy is 3.16 eV (3.4 across c and 2.6 along c). The plasmon is given for light polarised across c, where the crystal conducts best. That polarisation's ε₁ first rises through zero at 0.81 eV, but with an ε₂ of 39 that is too damped to count as a plasmon. That polarisation has no plasmon up to 24 eV.", "For light polarised across c, the ε₂ of the transitions between bands is already over 1 at 0.3 eV, the lowest energy that is looked at, so no onset is given.", "At 633 nm, by axis, ε is −0.82 + 38i across c and 0.72 + 31i along c. Depending on the polarisation, it reflects 64% across c and 60% along c, a contrast of 3 points by the unrounded values.", "The absorption of a small sphere of it in water has no strong, clear peak between 0.5 and 5 eV, but rises to 71 μm² per μm³ by 5 eV. The sphere's plasmon needs ε₁ near −3.5 and a small ε₂.", "From 1.09 eV to 1.37 eV, ε₁ is negative for one polarisation and positive for another, and that is the widest of several such stretches. But to count as hyperbolic it has to be larger in size than ε₂ in both, and no such range is 0.05 eV wide. Within that stretch it comes nearest at 1.24 eV, where ε is 11 + 36i across c and −4.5 + 38i along c."]}, "run_times": {"this_property": ["r²SCAN single point with independent-particle optics (16 atoms, 256 k-points, 128-point k-mesh for the optics, 286 bands, k·p interpolation between the k-points): 8.1 min on 4 vCPUs (Intel Xeon)."]}}